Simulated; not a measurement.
{"formula": "Hf5AlSn2", "space_group": "I4/mcm", "property": "surface energy and work function", "of": {"face": "(1 0 1)", "termination": "Hf, with Sn at 0.44 Å beneath it as cut"}, "method": {"name": "r²SCAN on a slab", "program": "dft", "known_error": "In our r²SCAN tests, work functions were 0.2 eV too low on average and up to 0.7 (37 faces of 16 crystals), and five elements' mean surface energies within 21% of measurement; compounds' are untested."}, "notes": ["The surface stress is rough: in our test on one face of a metal, it went from 0.8 to 1.9 N/m with the mesh and the thickness.", "The cut breaks 22.0 Hf–Hf (2.76 to 3.57 Å), 17.6 Hf–Sn (2.92 to 3.21 Å), 5.9 Hf–Al (2.88 Å) and 1.5 Al–Al (2.76 Å) bonds per nm², for the two new faces together.", "The slab is bare and stoichiometric. A learned potential (PET-OMat) chose its cut and starting positions, from which r²SCAN relaxed it. A reconstruction may have been missed, and no other thickness was tried.", "The values leave out spin–orbit coupling."], "structure": {"cell": {"a": 11.034, "c": 5.516}, "sites": [["Hf", "4b", 0, 0.5, 0.25], ["Hf", "16k", 0.0759, 0.2158, 0], ["Al", "4a", 0, 0, 0.25], ["Sn", "8h", 0.1647, 0.6647, 0]], "relaxed_in": "r²SCAN", "starting_structure": "a calculated one from the Materials Cloud three-dimensional crystals database, as copied in the data set Massive Atomic Diversity", "slab": {"atoms": 48, "thickness_A": 14.8, "surface_cell": {"a": 8.28, "b": 8.28, "gamma": 83.6}}}, "values": {"surface_energy_J_per_m2": 1.77, "work_function_eV": 3.75, "tensile_surface_stress_averaged_over_directions_N_per_m": 1.4, "outer_atoms_move_out_from_slab_middle_A": {"Hf": -0.27}}, "ground_state": {"method": "r²SCAN", "program": "dft", "energy_above_hull_meV_per_atom": 0, "magnetic_order": "none"}, "run_times": {"this_property": ["The learned potential PET-OMat, first guess at the structure, which DFT may not use (16 atoms): 15 s on 4 vCPUs (AMD EPYC).", "The learned potential PET-OMat, screening and relaxations of candidate slabs, 4 runs (at most 112 atoms): from 65 s (1 face) to 5.5 min (12 faces) on 16 vCPUs (AMD EPYC), summing to 9.0 min.", "r²SCAN relaxation in a fixed cell, 3 runs (cell with vacuum, 5 steps): from 88 s (32 atoms, 49 k-points) to 4.0 min (32 atoms, 28 k-points) on 16 vCPUs (AMD EPYC), summing to 8.1 min.", "r²SCAN single point, 6 runs: from 44 s (16 atoms, 686 k-points) to 2.5 min (48 atoms, 49 k-points, cell with vacuum) on 16 vCPUs (AMD EPYC), summing to 8.0 min.", "Together these used 6.7 vCPU-hours.", "These runs were for 3 cuts of its faces together."]}}